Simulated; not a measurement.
{"formula": "RbRuCl6", "space_group": "Cccm", "property": "effective masses", "method": {"name": "r²SCAN+rVV10 without spin–orbit coupling or phonons, as the bare bands' conductivity masses, averaged over each edge's carriers at 300 K", "program": "The DFT code and BoltzTraP2 26.3.1"}, "notes": ["A carrier's mass is the harmonic mean over directions.", "The distance to the next band is the least at one k-point, among the states within 0.1 eV of the edge.", "The moments are held in their order, which a real crystal may have lost at 300 K. Another order, even of nearly the same energy, can halve or double a heavy mass.", "The remaining notes are on the crystal's structure and ground state.", "Without a U, the gap in r²SCAN+rVV10 of a compound with moments on an open d shell can be several times too narrow.", "r²SCAN+rVV10 can choose the wrong magnetic order, or give one to a crystal that really has none."], "caution": "Some of these results are doubtful; see the notes after them.", "structure": {"cell": {"a": 8.18, "b": 10.545, "c": 10.455}, "sites": [["Rb", "4a", 0, 0, 0.25], ["Ru", "4e", 0.25, 0.25, 0], ["Cl", "8k", 0.25, 0.25, 0.221], ["Cl", "8l", 0.0294, 0.7781, 0], ["Cl", "8l", 0.2139, 0.4665, 0]], "relaxed_in": "r²SCAN+rVV10", "starting_structure": "a calculated one from the Alexandria database"}, "values": {"electron_mass_mₑ": 4.6, "electron_masses_by_direction_mₑ": {"along b": 3.2, "along c": 3.3, "along a": 36}, "electron_density_of_states_mass_mₑ": 5.3, "effective_density_of_conduction_states_at_300_K_per_cm3": 3e+20, "distance_to_the_next_conduction_band_of_its_spin_eV": 0.0, "hole_mass_mₑ": 3.2, "hole_masses_by_direction_mₑ": {"along c": 2.2, "along a": 2.8, "along b": 7.2}, "hole_density_of_states_mass_mₑ": 7.2, "effective_density_of_valence_states_at_300_K_per_cm3": 4.8e+20, "distance_to_the_next_valence_band_of_its_spin_eV": 0.0}, "ground_state": {"method": "r²SCAN+rVV10", "program": "dft", "energy_above_hull_meV_per_atom": 25, "magnetic_order": "antiferromagnetic"}, "notes_on_the_results": {"notes": ["The gap of these bands, 0.97 eV, is well under HSE06's, 1.81, so their edges may be other states than the real ones, or have other shapes.", "The magnetic cell is twice as large as the crystal's primitive cell. That folds the bands, so the next band can be the same one, brought from another wavevector.", "The interpolation failed our checks on a uniform k-mesh of 75 points, so these masses are from one of 160, with any finer points near the band edges.", "The remaining notes are on the crystal's structure and ground state.", "The crystal's relaxation began in space group C2/c with 16 atoms in the primitive cell, and ended within 0.03 Å of the higher symmetry of space group Cccm.", "The crystal lies 25 meV per atom above another structure of this formula, one from our own calculations in space group C2/c.", "The ground state leaves out spin–orbit coupling, which is strong on Ru, and can change or remove the moments, and with them the order and any gap."], "on_the_method": {"known_error": "We have no test on magnets or on bands as narrow as its electrons' and holes', whose masses depend strongly on the functional, and whose real carriers often hop as small polarons."}}, "run_times": {"this_property": ["r²SCAN+rVV10 single point with band energies, 20 runs (32 atoms, 48 k-points, spin-polarised): from 46 s (bands at 24 k-points) to 4.2 min (bands at 160 k-points) on 16 vCPUs, summing to 41 min.", "BoltzTraP2, band interpolation and Boltzmann transport (32 atoms, 42 bands, 451 irreducible k-points): 7 s on 4 vCPUs (AMD EPYC).", "BoltzTraP2, band interpolation and Boltzmann transport (32 atoms, 42 bands, 1,904 irreducible k-points): 53 s on 32 vCPUs (AMD EPYC).", "Together these used 11 vCPU-hours."]}}